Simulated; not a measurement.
{"property": "adsorption energy", "adsorbate": "O3", "adsorbate_name": "ozone", "adsorbate_formula": "O3", "surface": "TiN(111), with a full layer of NH in the places of the next N", "series": ["Adsorption of oxidants on TiN(111), with a full layer of NH in the places of the next N, changing the oxidant", "Adsorption of O3 on NHx-ended nitrides, changing the nitride", "Adsorption of O3 on TiN(111), changing how the surface is ended"], "definition": "The energy of the slab with one adsorbate, less those of the relaxed clean slab and the free adsorbate, so that a negative one means binding. It has no zero-point, thermal or spin–orbit term.", "method": "Plane-wave PAW DFT, with a dipole correction and Gaussian smearing of 0.2 eV, extrapolated to none. r²SCAN+rVV10 relaxed the slabs at a cutoff of 570 eV with a shifted 2×2 mesh, and their energies are single points with a shifted 3×3 mesh. rev-vdW-DF2 and vdW-DF2 each relaxed the lowest structure and its references again, with no search of its own (so a looser form may be lower in it) and with the slab scaled to its own lattice, at 510 eV (570 for vdW-DF2). The free adsorbate is in a box, at Γ with 0.01 eV of smearing. The DFT code's cutoffs are the middle of a smooth edge, and its single points have its search for lower electronic states. The slab's runs have no spin.", "slab": "The slab was cut from the bulk crystal, with 7 atomic layers, of which 4 are Ti. The lowest 3 are held at the bulk's places. A held layer of O covers its back. Its cell has 48 Ti, 48 N, 12 H and 12 O, and one adsorbate on one side, which is 1.08 per nm².", "search": "The learned potential PET-MAD with D3 and another learned potential proposed poses from 208 starts and 24 further moves. DFT took a few steps in 13 trials, and went on to relax 4. The search was for the whole molecule, and didn't look for its reactions, whose products may lie much lower. Starts were put in contact, so a barrier may lie between the gas and a structure here.", "known_errors": "This sort of face wasn't checked against measurements. On others r²SCAN+rVV10 mostly bound small adsorbates too strongly, with mean errors of 23% for atoms, radicals and CO on bare metals, 31% for other molecules there and 41% on bare conducting compounds. Against the RPA on its own structures, on Cu, Ru, Mo and TiN, r²SCAN+rVV10 bound molecules more strongly by 0.42 eV on average (44%, in 38 cases), and atoms and radicals by 0.45 eV (12%, in 17). rev-vdW-DF2 did so by 21% and 13%. In 70 random cases, two searches that were at least as thorough as this one differed by over 0.05 eV in five (by up to 1.2 eV, or about 50%), and in a sixth only one of them found a minimum with the molecule whole. So a lower structure is missed in a few per cent or more. In 25 cases, 1.3 to 2 times the area moved the energy by 0.02 eV on average (1%), and 0.19 at most. On ten metallic faces two more held layers moved CO's and O's energies by 0.06 eV on average (2%), and by 0.13 at most.", "notes": ["The full, ordered layer is an idealised ending."], "adsorption_energy_eV": {"r²SCAN+rVV10": -3.21, "rev-vdW-DF2": -2.6, "vdW-DF2": -3.51}, "agreement": "The 3 functionals agree on the sign. They span 0.91 eV, or 28% of r²SCAN+rVV10's value.", "lower_product_from_another_start": {"about": "So in r²SCAN+rVV10 the whole adsorbate is at best metastable. The barrier to this wasn't calculated and may be high, and other products may lie lower.", "binding": "It is split into HO2 (with H from the slab, bonded to the surface's Ti) and O (bonded to the surface's Ti). Within the adsorbate 1 O–O bond opened. Within the slab 4 Ti–N and 1 N–H bonds opened.", "energy_from_the_same_zero_eV": {"r²SCAN+rVV10": -4.68, "rev-vdW-DF2": -3.84, "vdW-DF2": -5.36}}, "in_r²SCAN+rVV10": {"geometry": {"about": "A bond here is a distance within 0.4 Å of the sum of two covalent radii, or 0.3 Å with H.", "binding": "3 of its O are each bonded to 1 Ti of the surface. Within the slab 3 Ti–N bonds opened.", "bonds_to_the_surface": {"adsorbate O (which had bonds to 1 O) to surface Ti (which had 6 N among its neighbours)": {"ang": [1.95, 1.95], "bond_index_ICOBI": [0.66, 0.66]}, "adsorbate O (which had bonds to 2 O) to surface Ti (which had 6 N among its neighbours)": {"ang": [2.01], "bond_index_ICOBI": [0.42]}}, "height_of_its_lowest_O_over_the_outermost_N_ang": 2.52, "its_most_changed_bonds_free_and_adsorbed_ang": {"O–O": [[1.257, 1.45], [1.257, 1.449]]}, "angles_free_and_adsorbed_deg": {"at its bonded O": [[118.2], [104.0]]}, "largest_move_in_the_slab_but_for_H_ang": {"Ti": 2.04}, "shortest_distance_to_its_periodic_images_ang": 8.44}, "parts_of_the_energy_eV": {"straining_the_slab": 3.58, "straining_the_adsorbate": 1.56, "joining_the_two_in_those_shapes": -8.35}, "rVV10's_term_within_the_whole_eV": -0.06, "bader_charges_e": {"net_on_the_adsorbate's_atoms": -1.23, "at_its_closest_bonds_before_and_after": {"adsorbate O (which had bonds to 1 O)": [-0.12, -0.54], "adsorbate O (which had bonds to 2 O)": [0.23, -0.15], "surface Ti (which had 6 N among its neighbours)": [2.0, 2.16]}}, "dipole_of_the_free_adsorbate_debye": 0.65, "work_function_clean_and_covered_eV": [2.49, 4.17], "d_band_centre_of_the_clean_site_from_the_fermi_level_eV": {"Ti": 1.08}, "vibrations": {"about": "Harmonic and unscaled. The slab is fixed but for atoms bonded to the adsorbate (unless 6.5 or more times as heavy as their partner), so some modes are partly the slab's. The zero-point change is with all of it fixed. The adsorbed list has only modes with over 12% of their kinetic energy on the adsorbate. Modes against the surface are rough, and those under 100 cm⁻¹ aren't listed.", "free_per_cm": [1244, 1152, 749], "adsorbed_per_cm": [921, 733, 626, 520, 430, 427, 301, 263, 204, 135, 112], "change_of_zero_point_energy_on_adsorption_eV": 0.03}, "other_relaxed_structures": [{"binding": "2 of its O are each bonded to 1 Ti of the surface. Within the slab 3 Ti–N bonds opened.", "closest_bonds": ["adsorbate O (which had bonds to 1 O) to surface Ti (which had 6 N among its neighbours), 1.94 Å", "adsorbate O (which had bonds to 1 O) to surface Ti (which had 6 N among its neighbours), 1.94 Å"], "energy_from_the_same_zero_eV": -3.17}], "structure": {"about": "In Å, from the slab's nearest atom, with z along the outward normal.", "cell_ang": [[10.347, 0.0, 0.0], [-5.174, 8.961, 0.0], [0.0, 0.0, 27.0]], "adsorbate": ["O -0.10 -1.14 1.58", "O 0.76 0.00 1.86", "O -0.08 1.14 1.58"], "nearest_atoms_of_the_slab": ["Ti 0.00 0.00 0.00", "H -1.32 -2.10 -0.05", "H -1.32 2.10 -0.04", "H 2.42 0.00 -0.02", "N -1.04 1.53 -0.84", "N -1.04 -1.53 -0.85", "N 1.76 0.00 -0.80", "H 1.56 2.92 0.04", "H 1.56 -2.94 0.04", "N 1.61 2.99 -0.98", "N 1.61 -2.99 -0.98", "H -0.91 4.48 0.02", "H -0.91 -4.50 0.02", "N 0.76 1.52 -3.30", "N -1.89 0.00 -3.31", "N 0.76 -1.53 -3.30"]}}, "as_the_other_functionals_relaxed_it": {"rev-vdW-DF2": {"lattice_longer_by_percent": 0.1, "bond_from_its_O_to_Ti_ang": 1.96}, "vdW-DF2": {"lattice_longer_by_percent": 2.5, "bond_from_its_O_to_Ti_ang": 1.99}}, "orbital_levels_from_the_vacuum_eV": {"about": "An empty level within 1.2 eV of the vacuum is left out.", "r²SCAN+rVV10": {"free_adsorbate": {"highest_filled": -8.2, "lowest_empty": -6.0}}}, "runs_below": "They are those on the slab with its adsorbate, and any that ran out of memory. The references' had like inputs, and are left out with their warnings. The first steps were stopped after six on purpose, which the DFT code can call a failure.", "run_times": ["relaxations with a learned potential, and not DFT (123 atoms): 25 s on one shared H100.", "search for poses with the learned potential PET-MAD-S 1.6.0 and D3 (123 atoms): 768 s on 16 vCPUs (AMD EPYC).", "r²SCAN+rVV10 first steps from several poses in the DFT code, 4 runs (123 atoms): 468 to 839 s each on 8 vCPUs (AMD EPYC).", "r²SCAN+rVV10 relaxation, 2 runs (123 atoms): 223 to 494 s each on 8 vCPUs (AMD EPYC).", "r²SCAN+rVV10 forces at displaced structures, for vibrations, in the DFT code (123 atoms): 1,434 s on 8 vCPUs (AMD EPYC).", "r²SCAN+rVV10 single point, 3 runs (123 atoms): 470 to 923 s each on 8 vCPUs (AMD EPYC, Intel Xeon).", "rev-vdW-DF2 relaxation, 2 runs (123 atoms): 190 to 191 s each on 8 vCPUs (AMD EPYC).", "rev-vdW-DF2 single point, 2 runs (123 atoms): 151 to 170 s each on 8 vCPUs (AMD EPYC).", "vdW-DF2 relaxation, 2 runs (123 atoms): 288 to 336 s each on 8 vCPUs (AMD EPYC).", "vdW-DF2 single point, 2 runs (123 atoms): 129 to 174 s each on 8 vCPUs (AMD EPYC)."]}